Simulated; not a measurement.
{"material": "amorphous In₆₈Sn₂₃Si₉ oxide", "family": "amorphous oxide semiconductors", "design": {"base": "In", "second": "Sn", "second_percent": 23, "third": "Si", "third_percent": 9, "fourth": null, "fourth_percent": 0}, "nominal_atomic_percent": {"In": 25.56, "O": 62.41, "Si": 3.38, "Sn": 8.65}, "method": "The learned potential PET-MAD-S 1.6 cooled 6 melts of about 102 atoms (starting temperature 3500 to 4200 K) at 76 to 93 K/ps, with its pressure corrected to DFT's, to 45% of their starting temperature, and then to 300 K in a few ps. r²SCAN+rVV10 then relaxed each glass's atoms and volume at 0 K. Springs kept the hot anions from pairing. So fast a quench leaves more disorder than a real glass has, and the composition may really crystallise or unmix. VASP then calculated the cells in r²SCAN+rVV10 at one k-point, without spin. A cell counts as relaxed if no force is over 0.15 eV/Å. A learned potential proposes how the ions follow a strain or a field, and directions in which it slides are pinned. That can leave one cell's modulus a fifth too high. The moduli are Voigt's averages, an upper bound. Neighbours are counted within 1.32 times the cation's usual distance to its three nearest anions, and their means are over the cations. The mean bond length averages each kind of bond's median. The formation energy is from the elements' crystals and molecules, whose runs had their own cutoff and k-meshes, with no correction. The electrons' responses are plain r²SCAN's. ε∞ is from our DFT code, by perturbation theory on a 3×3×3 mesh, with the cells as VASP had relaxed them. The ions' part of κ is VASP's, with Born charges from a finite field at one k-point. The spectrum is VASP's, of independent electrons on a 3×3×3 mesh, with the empty bands raised by HSE06's shift. Tauc's line is fitted where α is 30,000 to 200,000 per cm, and no gap is given where it ends well below the cells' lowest transitions. The index is at 633 nm, from our DFT code's ε∞, with that spectrum's dispersion.", "check_against_measurements": {"summary": "Against measurements on dense films and bulk glasses of oxides and oxynitrides, this method's mean error, and its root-mean-square error in a change, were: density 1% low and 5% (45 cases); Young's modulus 18% low and 21% (29 cases); index 1% high and 3% (34 cases); dielectric constant κ 3% low and 37% (76 cases); Tauc gap 13% low and 23% (31 cases, and 1 with no value). Over amorphous materials of all sorts, they were 1% high and 2% for 50 bond lengths, and 1% high and 13% for 53 coordination numbers. No formation energy or thermal conductivity was compared. Those cases had ε∞ from VASP's finite field at one k-point, so the index and κ with our DFT code's ε∞ haven't been compared with measurements.", "properties": {"density": {"bar": "met", "least_change_taken_as_resolved": "12%"}, "Young's modulus": {"bar": "missed, with an error in a change of 21% (23% among films), against a bar of 11% and 64% for predicting no change", "least_change_taken_as_resolved": "26%"}, "refractive index": {"bar": "missed, with an error in a change of 4.1% among films, against a bar of 3.5% and 19% for predicting no change", "least_change_taken_as_resolved": "7%"}, "dielectric constant κ": {"bar": "missed, with an error in a change of 37% (45% among films), against a bar of 15% and 90% for predicting no change", "least_change_taken_as_resolved": "57%"}, "mean bond length": {"bar": "missed, with an error in a change of 2.7% among films, against a bar of 2% and 22% for predicting no change", "least_change_taken_as_resolved": "4%"}, "mean coordination number": {"bar": "missed, with an error in a change of 13% (15% among films), against a bar of 10% and 69% for predicting no change", "least_change_taken_as_resolved": "17%"}}}, "density_g_per_cm3": {"mean": 6.47, "standard_error": 0.049, "cells": 6}, "youngs_modulus_gpa": {"mean": 116.148, "standard_error": 4.118, "cells": 6}, "refractive_index": {"mean": 2.107, "standard_error": 0.007, "cells": 4}, "static_dielectric_constant": {"mean": 14.459, "standard_error": 0.234, "cells": 4}, "mean_coordination": {"mean": 5.576, "standard_error": 0.046, "cells": 6}, "mean_bond_length_angstrom": {"mean": 2.106, "standard_error": 0.004, "cells": 6}, "formation_energy_ev_per_atom": {"mean": -1.897, "standard_error": 0.006, "cells": 6}, "reuss_lower_bound_on_youngs_modulus_gpa": 110.593, "neighbours": {"In": {"O": {"number": 5.66, "median_distance_angstrom": 2.16}}, "O": {"In": {"number": 2.324, "median_distance_angstrom": 2.16}, "Si": {"number": 0.213, "median_distance_angstrom": 1.635}, "Sn": {"number": 0.824, "median_distance_angstrom": 2.076}}, "Si": {"O": {"number": 4.05, "median_distance_angstrom": 1.635}}, "Sn": {"O": {"number": 5.906, "median_distance_angstrom": 2.076}}}, "notes_on_the_results": {"remarks": ["HSE06's highest filled and lowest empty levels at Γ, which may be a defect's, lie 2.44, 2.06, 2.11, 2.35 eV apart in the cells. It puts the six levels on each side of the gap 1.08 eV further apart, on average, than r²SCAN does.", "No Tauc gap is given, since the fitted line ends below the cells' lowest transitions.", "The cells' own indices are 2.106, 2.089, 2.122, 2.111, and those cells' mean density is 6.462 g/cm³."]}, "run_times": ["r²SCAN response to a field in our DFT code, 4 runs (101 to 104 atoms): 27 to 31 s each on one H100."]}